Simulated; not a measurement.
{"formula": "GaV2O4", "space_group": "I4_1/amd", "property": "altermagnetism and spin splitting", "method": {"name": "r²SCAN+U (U = 1 eV on V)", "program": "The DFT code and BoltzTraP2 26.3.1", "known_error": "Its classing of a given order agreed with a second analysis for all 137 antiferromagnets in our tests, and r²SCAN overstated the largest splitting by 40% in the one metal that we set against photoemission (Yang et al., arXiv:2405.12575)."}, "notes": ["A mean splitting is over a k-mesh with points where symmetry allows no splitting, which in our tests made it typically 5% too low, and can hide most of a small one.", "The remaining notes are on the crystal's structure and ground state.", "r²SCAN+U can choose the wrong magnetic order, or give one to a crystal that really has none."], "caution": "The crystal's structure or ground state is in some doubt; see the notes after the results.", "structure": {"origin_choice": 2, "cell": {"a": 5.874, "c": 8.524}, "sites": [["Ga", "4a", 0, 0.75, 0.125], ["V", "8d", 0, 0, 0.5], ["O", "16h", 0, 0.0049, 0.2541]], "relaxed_in": "r²SCAN+U (U = 1 eV on V)", "starting_structure": "a calculated one from the Open Quantum Materials Database"}, "values": {"is_altermagnet": true, "largest_spin_moment_within_a_sphere_μB": 1.83, "wave_type": "d", "mean_splitting_in_the_top_1_eV_of_filled_states_eV": 0.093, "mean_splitting_in_the_bottom_1_eV_of_empty_states_eV": 0.28, "largest_splitting_in_those_filled_states_eV": 0.86, "largest_spin_polarisation_of_a_current_percent": 76, "is_clearly_below_other_sorts_of_order": true, "best_other_order_less_best_altermagnet_meV_per_magnetic_atom": 43}, "ground_state": {"method": "r²SCAN+U", "program": "dft", "energy_above_hull_meV_per_atom": 0, "magnetic_order": "antiferromagnetic"}, "notes_on_the_results": {"notes": ["In the calculated order, spins are parallel out to 2.94 Å, and opposed in all of the V–V pairs at 2.98 Å. The real crystal's pattern can be another.", "It is an altermagnet, of d-wave type. No translation or inversion takes one spin's atoms to the other's, but a fourfold screw rotation does. So the two spins' bands are split, with a sign that changes across two surfaces through Γ. Of the orders that were searched, the best that isn't an altermagnet lies 46 meV per V higher. That compares the best order of each sort on the structure and k-points of the search's rougher runs, and so leaves out what each gains by relaxing. An order that alternates from cell to cell is no altermagnet. For each of the 3 distinct ways to double the cell, the one that is most like this order was also run, with no atom moved from this order's own relaxed structure. The lowest of those, which alternates across the (101) planes, lies 43 meV per V higher. The energy that is given for the best other order counts the lowest of the doubled cells too.", "The splittings leave out spin–orbit coupling, and are between each band and the same band of the other spin at its k-point. The largest splitting found in the top 1 eV of the filled states is 0.86 eV, between −0.12 and +0.74 eV from the Fermi level, at a point near k = (0.5, 0, 0.2). Bands are paired in order of energy, which understates a splitting where they cross. By BoltzTraP2, at 300 K and with one relaxation time for both spins, a current is polarised by up to 76%, one way along [0 1 0] and the other way along [1 0 0]. Here k is in the reciprocal axes of the conventional cell.", "The remaining notes are on the crystal's structure and ground state.", "The crystal comes out as a metal with its U, which suits insulators: a U favours moments, and an order of charges or orbitals that would open a gap can be missed."]}, "run_times": {"this_property": ["BoltzTraP2, band interpolation and Boltzmann transport for one spin (14 atoms, 3 bands, 366 irreducible k-points): 2 s on 16 vCPUs (Intel Xeon).", "r²SCAN+U single point, 4 runs (spin-polarised): from 15 s (14 atoms, 8×8×8 k-mesh) to 87 s (28 atoms, 256 k-points) on 16 vCPUs (AMD EPYC), summing to 3.3 min.", "Together these used 53 vCPU-minutes."]}}